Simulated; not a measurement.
{"formula": "ScCu5Au6", "space_group": "Cmmm", "property": "plasma frequency and Fermi velocity", "method": {"name": "r²SCAN", "program": "The DFT code and BoltzTraP2 26.3.1", "known_error": "In our tests on 28 metals, its plasma frequencies missed the measured ones by 13% in the median and were mostly too high, most of all in the magnets Fe and FeSn, at 1.7 and 2.6 times the measured."}, "notes": ["BoltzTraP2 interpolated the bands from 3496 irreducible k-points. The sums over the Fermi surface are at 300 K, without spin–orbit coupling. The plasma frequency is Drude's, unscreened. All electrons are taken to have one mean free path λ, which isn't calculated. Correlations that make electrons heavier are left out."], "values": {"plasma_frequency_eV": 5.67, "rms_fermi_velocity_1e5_m_per_s": 6.96, "resistivity_times_mean_free_path_1e-16_ohm_m2": 11.4, "lowest_plasma_frequency_eV": 5.29, "highest_plasma_frequency_eV": 5.87, "resistivity_times_mean_free_path_along_best_axis_1e-16_ohm_m2": 10.9, "resistivity_times_mean_free_path_along_worst_axis_1e-16_ohm_m2": 12.7}, "structure": {"cell": {"a": 4.113, "b": 12.341, "c": 7.217}, "sites": [["Sc", "2a", 0, 0, 0], ["Cu", "2d", 0, 0, 0.5], ["Cu", "4i", 0, 0.3288, 0], ["Cu", "4j", 0, 0.3381, 0.5], ["Au", "4l", 0, 0.5, 0.2565], ["Au", "8n", 0, 0.1693, 0.2599]], "relaxed_in": "r²SCAN", "starting_structure": "a calculated one from the Alexandria database"}, "ground_state": {"method": "r²SCAN", "program": "dft", "energy_above_hull_meV_per_atom": 74, "magnetic_order": "none"}, "notes_on_the_results": {"notes": ["The plasma frequency is 5.87 eV along b, 5.85 along a and 5.29 along c, with a root mean square of 5.67. On their own k-mesh, these sums have 0.39 states per eV and atom at the Fermi level.", "The resistivity times λ is 10.9 × 10⁻¹⁶ Ω m² along a, 10.9 along b and 12.7 along c, with a harmonic mean of 11.4."]}, "run_times": {"this_property": ["r²SCAN single point with band energies, 14 runs (12 atoms, 240 k-points): from 8 s (bands at 83 k-points) to 46 s (bands at 699 k-points) on 16 vCPUs, summing to 7.2 min.", "BoltzTraP2, band interpolation and Boltzmann transport, 4 runs (12 atoms, 7 bands): from 10 s (83 irreducible k-points) to 21 s (1,326 irreducible k-points) on 4 vCPUs (AMD EPYC), summing to 51 s.", "BoltzTraP2, band interpolation and Boltzmann transport (12 atoms, 7 bands, 3,496 irreducible k-points): 43 s on 32 vCPUs (Intel Xeon).", "Together these used 2.4 vCPU-hours."]}}